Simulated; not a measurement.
{"formula": "Hf5ZrCo6", "space_group": "Immm", "property": "Bader charges", "method": {"name": "r²SCAN, with Bader's analysis of the density", "program": "our DFT code", "known_error": "In our tests on over 100 crystals, our DFT code's and VASP's mean charges of an element differed by 0.01 e in the median, and by about 0.3 e at most, in perchlorates, where our DFT code's match a calculation with all the electrons."}, "notes": ["A Bader charge is not an oxidation state: in a salt it's usually smaller, and in an alloy it also counts how the atoms share the space.", "Our own script averages the atoms' charges, and gives any maximum of the density on a bond between two like atoms of a non-metal or metalloid to those atoms.", "Electrons between the atoms, as in an electride, count as an atom's unless the density has a maximum there.", "The values leave out spin–orbit coupling.", "The remaining notes are on the crystal's structure and ground state.", "r²SCAN puts the magnetic metals Cr, Fe and Co too low in energy beside many of their compounds, so one that has been made can seem unstable, most of all where that element is among its competing phases.", "r²SCAN can give a metal moments that are too large, or that the real one lacks, and can choose the wrong order."], "values": {"mean_charges_e": {"Hf": 1.37, "Zr": 1.4, "Co": -1.37}, "mean_basin_volumes_Å3": {"Hf": 14.2, "Zr": 14.0, "Co": 17.9}}, "structure": {"cell": {"a": 4.492, "b": 6.354, "c": 13.479}, "sites": [["Hf", "2a", 0, 0, 0], ["Hf", "4i", 0, 0, 0.3326], ["Hf", "4j", 0.5, 0, 0.1665], ["Zr", "2d", 0.5, 0, 0.5], ["Co", "4h", 0, 0.2522, 0.5], ["Co", "8l", 0, 0.249, 0.1675]], "relaxed_in": "r²SCAN", "starting_structure": "a calculated one from the Alexandria database"}, "ground_state": {"method": "r²SCAN", "program": "our DFT code", "energy_above_hull_meV_per_atom": 2, "magnetic_order": "ferromagnetic"}, "run_times": {"this_property": ["Our DFT code, r²SCAN single point with Bader charges (12 atoms, 480 k-points, spin-polarised): 32 s on 16 vCPUs (AMD EPYC)."]}}